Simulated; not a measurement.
{"material": "amorphous SiO₂/largely crystalline HfO₂ with an oxide layer of 75% W and 25% Yb", "family": "dipole layers between amorphous silica and largely crystalline hafnia", "design": {"dopant": "W", "codopant": "Yb", "share": 25}, "added_cations_1e14_per_cm2": {"W": 5.44, "Yb": 1.81}, "method": "Learned potentials made this structure. NEP89 quenched the two films, and PET-MAD relaxed them, and then, with every mass set to 25 u, melted the middle of the stack at 5000 K, held it at 3200 K for 4.5 ps, cooled it to 1400 K in 9 ps and then to 100 K, and relaxed it. r²SCAN in VASP at 420 eV (PAW, Γ point, dipole correction) then relaxed it for up to 12 steps, towards 0.12 eV/Å. Atoms tagged 0 stayed where the potentials put them, and those tagged 2 moved as one body. A threshold shift is the vacuum step of a blank, which is the same stack with a layer of HfO₂, less this stack's. The learned potential is poor for open 4f shells, so it melted Lu in place of Yb, and only the DFT relaxation tells the two apart. There Yb is trivalent, with its 4f electrons held in the core, so their levels are left out of the gap. Our DFT code has no PAW file of Eu, Gd or Yb with 4f in the core, so VASP calculated these cells. The undoped ones are our DFT code's.", "check_against_measurements": "This method missed its check: for six elements, differences between mean shifts were 0.32 V off, where 0.25 was allowed and predicting no change gives 0.44. That supports a large change's direction, and not its size. The other quantities are unchecked. No measured shift was compared for W. No measured shift was compared for Yb.", "limits": "There is no silicon channel, gate metal or fixed charge, and the layer was put at the interface by hand. The potentials have no explicit long-range electrostatics. PET-MAD's energies favour large dipoles more than r²SCAN's do, so it probably exaggerates differences between layers. The slab's free faces can set its gap. The melt's height is fixed by an assumed volume for each oxide, which the added thickness mostly repeats.", "note": "This is one small glass. Its step scatters from glass to glass by 0.6 to 1.2 V, depending on the layer, so only the mean of many is a prediction. A state's shares are of its weight inside VASP's PAW spheres, and another division would give other shares.", "zero_of_the_shifts": "The blank only adds HfO₂ to HfO₂, which should shift nothing, yet its vacuum step lies 0.26 ± 0.05 V from that of the stack with no layer, for an unknown cause. So the zero of these shifts is unsure by about that much, and those from the blank were mostly more negative than the measured ones. This layer's mean shift is negative from the blank and positive from the stack with no layer, so the calculation doesn't show which way it moves a threshold.", "threshold_shift_of_all_cells_V": {"mean": -0.183, "standard_error": 0.09, "cells": 126, "mean_from_the_stack_with_no_layer": 0.083}, "r2SCAN": {"vacuum_step_hafnia_less_silica_eV": -1.913, "slab_gap_eV": 2.852, "highest_filled_state_shares": {"Si": 0.0, "O": 0.89, "Hf": 0.02, "W": 0.01, "Yb": 0.07}, "lowest_empty_state_shares": {"Si": 0.0, "O": 0.2, "Hf": 0.05, "W": 0.72, "Yb": 0.03}, "threshold_shift_V": -0.004, "largest_force_left_eV_per_angstrom": 0.352, "dopants": {"W": {"effective_coordination_number": 4.54, "oxygen_bond_angstrom": 1.846, "share_of_its_oxygens_on_Si": 0.11, "share_of_its_oxygens_on_Hf": 0.52}, "Yb": {"effective_coordination_number": 4.92, "oxygen_bond_angstrom": 2.167, "share_of_its_oxygens_on_Si": 0.1, "share_of_its_oxygens_on_Hf": 0.4}}, "Si_O_Si_bridges": 44, "oxygens_on_one_Si": 8, "O_O_bonds": 0}, "structure_from_the_learned_potentials": {"cell_angstrom": [10.5, 10.5, 30.0], "elements": "Si Si O O Si O Si O O O O O Si O O O Si O O O O Si O O Si O O O O O Si O O O O O O Si O O Si O O O Si O O O O O O Si O Si O O O Si O Si Si O Si Si Si Si Si O Si O Si O O O O Hf O Hf O O Hf O O Hf Hf Hf O Hf Hf O Hf O O O O O O O O Hf Hf O O O Hf Hf O Hf O O O O O Hf O O Hf Hf O O O Hf O O O O O Hf O O O Hf Hf O O O O Hf Hf Hf O O O O O W O W O O O W O O O W O O O Yb O W O O O O O O W Yb O O O", "tags": "11101100101010010100111100111001100011101110011100100000011110100000011022212222111112112111122221212221221222112112221111211121112221221121212111111111111111111111111111111", "positions_angstrom": [[9.407, 6.723, 11.371], [10.078, 3.915, 11.612], [3.729, 8.978, 12.884], [8.092, 8.083, 7.586], [0.118, 2.61, 8.918], [9.61, 7.416, 9.893], [3.524, 4.917, 7.612], [3.116, 3.634, 6.667], [10.364, 9.661, 14.231], [4.098, 6.416, 5.12], [4.17, 3.294, 11.243], [0.769, 2.7, 5.691], [0.101, 8.944, 12.803], [2.774, 8.664, 6.09], [2.64, 6.227, 7.253], [7.684, 1.636, 9.518], [5.498, 5.743, 5.752], [10.315, 3.813, 9.975], [1.29, 6.825, 5.164], [4.812, 10.078, 5.684], [2.225, 8.918, 10.099], [4.307, 4.747, 10.507], [1.299, 7.876, 12.71], [3.478, 0.793, 10.54], [6.309, 0.128, 5.878], [5.06, 5.32, 7.259], [9.217, 2.731, 18.942], [3.781, 6.015, 11.351], [3.394, 4.626, 9.174], [6.863, 2.955, 7.321], [2.055, 2.389, 6.647], [5.17, 2.031, 9.08], [6.39, 2.135, 14.651], [10.346, 6.828, 7.505], [1.585, 2.335, 8.205], [8.13, 5.674, 8.599], [0.422, 10.229, 11.851], [7.397, 0.828, 10.901], [5.97, 1.366, 11.496], [6.619, 6.899, 5.696], [10.272, 1.129, 11.406], [10.388, 1.244, 9.779], [6.471, 7.357, 9.761], [3.594, 10.123, 8.119], [2.75, 7.057, 5.859], [7.965, 5.972, 11.261], [5.892, 4.827, 10.081], [6.133, 8.221, 12.33], [6.418, 1.572, 5.119], [9.166, 7.465, 5.264], [8.682, 1.006, 11.835], [3.431, 10.082, 6.513], [10.021, 4.987, 5.754], [7.791, 7.989, 5.979], [2.642, 0.963, 6.149], [6.151, 4.342, 5.145], [6.517, 0.387, 7.463], [5.166, 8.749, 13.55], [9.335, 7.997, 12.381], [3.426, 9.9, 9.694], [4.675, 1.887, 10.625], [9.66, 3.036, 7.674], [7.099, 5.867, 9.89], [9.029, 7.041, 8.425], [10.364, 6.546, 5.894], [6.956, 3.012, 5.688], [6.589, 1.735, 8.349], [8.534, 3.008, 5.292], [9.867, 3.431, 6.099], [8.715, 3.756, 12.43], [6.168, 8.582, 10.749], [7.341, 9.453, 5.426], [6.077, 7.358, 24.875], [8.47, 9.107, 22.868], [3.27, 0.357, 24.822], [5.535, 3.768, 19.396], [5.748, 2.108, 23.064], [9.886, 0.354, 23.353], [6.077, 0.358, 24.875], [3.22, 9.108, 22.866], [7.978, 2.409, 17.24], [6.625, 9.506, 20.126], [1.703, 4.602, 20.186], [3.021, 2.008, 20.714], [0.441, 0.195, 19.512], [7.221, 9.107, 24.452], [1.988, 7.29, 20.727], [8.255, 2.294, 20.732], [4.635, 7.358, 23.348], [7.155, 4.124, 20.664], [2.966, 8.972, 20.681], [8.684, 3.572, 15.903], [4.268, 9.886, 16.124], [5.748, 5.607, 23.063], [3.219, 2.109, 22.866], [0.828, 0.354, 24.878], [3.219, 5.611, 22.866], [5.749, 10.161, 14.111], [8.518, 3.858, 24.827], [8.522, 5.674, 20.762], [1.973, 5.605, 24.453], [6.077, 3.859, 24.877], [0.498, 9.106, 23.065], [4.771, 5.68, 19.456], [7.222, 5.607, 24.453], [1.973, 2.105, 24.453], [6.373, 5.333, 14.909], [7.222, 2.106, 24.454], [0.827, 3.856, 24.881], [3.268, 3.857, 24.821], [7.943, 7.547, 18.858], [4.476, 7.487, 21.232], [8.469, 2.108, 22.869], [2.874, 7.797, 11.604], [3.936, 4.958, 16.118], [3.269, 7.358, 24.824], [9.885, 7.355, 23.353], [4.636, 3.858, 23.349], [4.202, 3.759, 21.254], [9.674, 3.822, 21.217], [8.274, 0.46, 18.237], [3.243, 5.792, 20.813], [0.497, 5.605, 23.066], [6.6, 3.726, 17.785], [1.807, 0.169, 20.999], [9.656, 7.293, 21.305], [0.497, 2.106, 23.068], [5.434, 0.238, 18.971], [3.824, 2.74, 18.946], [4.348, 0.464, 20.912], [0.829, 7.355, 24.878], [1.974, 9.104, 24.452], [9.885, 3.855, 23.354], [7.058, 7.06, 21.002], [8.518, 7.358, 24.828], [8.518, 0.356, 24.826], [4.312, 8.856, 19.064], [5.861, 7.489, 19.348], [4.637, 0.359, 23.35], [8.354, 8.788, 20.834], [5.748, 9.108, 23.062], [9.36, 0.461, 21.07], [8.469, 5.609, 22.868], [8.973, 1.013, 15.799], [6.421, 9.199, 17.611], [5.143, 6.176, 15.897], [9.64, 9.153, 19.286], [8.237, 9.174, 17.88], [1.041, 3.825, 17.595], [1.158, 2.186, 19.749], [0.563, 0.803, 17.563], [2.986, 9.151, 17.291], [5.968, 6.588, 17.416], [6.04, 1.205, 17.087], [9.72, 5.367, 19.112], [0.328, 3.949, 19.193], [9.254, 8.96, 16.482], [7.211, 9.77, 10.498], [3.454, 7.484, 16.967], [7.643, 3.794, 14.19], [3.449, 0.48, 18.143], [0.076, 0.259, 15.728], [1.592, 9.436, 16.203], [6.485, 1.821, 19.827], [3.794, 1.912, 15.451], [1.8, 9.205, 18.859], [10.474, 5.538, 11.784], [4.656, 8.982, 10.305], [5.268, 0.952, 15.428], [2.417, 2.15, 17.152], [0.391, 2.507, 12.048], [4.996, 7.611, 14.683], [1.118, 1.549, 15.198]]}, "structure_after_r2SCAN": {"cell_angstrom": [10.5, 10.5, 30.0], "elements": "Si Si O O Si O Si O O O O O Si O O O Si O O O O Si O O Si O O O O O Si O O O O O O Si O O Si O O O Si O O O O O O Si O Si O O O Si O Si Si O Si Si Si Si Si O Si O Si O O O O Hf O Hf O O Hf O O Hf Hf Hf O Hf Hf O Hf O O O O O O O O Hf Hf O O O Hf Hf O Hf O O O O O Hf O O Hf Hf O O O Hf O O O O O Hf O O O Hf Hf O O O O Hf Hf Hf O O O O O W O W O O O W O O O W O O O Yb O W O O O O O O W Yb O O O", "tags": "11101100101010010100111100111001100011101110011100100000011110100000011022212222111112112111122221212221221222112112221111211121112221221121212111111111111111111111111111111", "positions_angstrom": [[9.439, 6.657, 11.37], [10.131, 3.863, 11.618], [3.861, 8.752, 13.045], [8.092, 8.083, 7.586], [0.116, 2.578, 8.911], [9.617, 7.385, 9.902], [3.524, 4.917, 7.612], [3.116, 3.634, 6.667], [10.621, 9.445, 14.263], [4.098, 6.416, 5.12], [4.166, 3.257, 11.249], [0.769, 2.7, 5.691], [0.179, 8.832, 12.769], [2.774, 8.664, 6.09], [2.64, 6.227, 7.253], [7.686, 1.6, 9.514], [5.498, 5.743, 5.752], [10.327, 3.77, 9.981], [1.29, 6.825, 5.164], [4.812, 10.078, 5.684], [2.266, 8.877, 10.114], [4.329, 4.698, 10.501], [1.381, 7.792, 12.587], [3.493, 0.755, 10.558], [6.309, 0.128, 5.878], [5.06, 5.32, 7.259], [9.57, 2.333, 19.046], [3.833, 5.969, 11.355], [3.404, 4.608, 9.172], [6.863, 2.955, 7.321], [2.055, 2.389, 6.647], [5.174, 2.016, 9.092], [6.776, 1.823, 14.818], [10.346, 6.828, 7.505], [1.585, 2.335, 8.205], [8.13, 5.674, 8.599], [0.405, 10.164, 11.862], [7.408, 0.794, 10.901], [5.983, 1.334, 11.504], [6.619, 6.899, 5.696], [10.289, 1.074, 11.398], [10.397, 1.203, 9.77], [6.468, 7.31, 9.753], [3.594, 10.123, 8.119], [2.75, 7.057, 5.859], [8.0, 5.902, 11.248], [5.913, 4.771, 10.084], [6.202, 8.026, 12.306], [6.418, 1.572, 5.119], [9.166, 7.465, 5.264], [8.698, 0.986, 11.83], [3.431, 10.082, 6.513], [10.021, 4.987, 5.754], [7.791, 7.989, 5.979], [2.642, 0.963, 6.149], [6.151, 4.342, 5.145], [6.517, 0.387, 7.463], [5.331, 8.476, 13.617], [9.38, 7.91, 12.415], [3.443, 9.873, 9.695], [4.683, 1.854, 10.637], [9.66, 3.036, 7.674], [7.109, 5.823, 9.893], [9.029, 7.041, 8.425], [10.364, 6.546, 5.894], [6.956, 3.012, 5.688], [6.589, 1.735, 8.349], [8.534, 3.008, 5.292], [9.867, 3.431, 6.099], [8.794, 3.698, 12.477], [6.197, 8.522, 10.762], [7.341, 9.453, 5.426], [6.444, 6.93, 24.954], [8.836, 8.678, 22.947], [3.636, -0.071, 24.902], [5.898, 3.325, 19.541], [6.115, 1.679, 23.143], [10.253, -0.075, 23.432], [6.443, -0.07, 24.954], [3.586, 8.68, 22.945], [8.333, 2.042, 17.347], [6.971, 9.065, 20.18], [2.078, 4.142, 20.364], [3.368, 1.567, 20.813], [0.8, -0.249, 19.622], [7.587, 8.678, 24.532], [2.369, 6.849, 20.815], [8.614, 1.847, 20.818], [5.002, 6.929, 23.427], [7.54, 3.681, 20.767], [3.335, 8.532, 20.768], [9.027, 3.249, 16.06], [4.545, 9.559, 16.235], [6.115, 5.178, 23.142], [3.586, 1.68, 22.945], [1.194, -0.074, 24.958], [3.586, 5.182, 22.945], [6.013, 9.846, 14.198], [8.884, 3.43, 24.906], [8.869, 5.239, 20.869], [2.339, 5.176, 24.532], [6.443, 3.43, 24.956], [0.864, 8.678, 23.144], [5.151, 5.235, 19.583], [7.589, 5.178, 24.532], [2.339, 1.677, 24.532], [6.672, 5.056, 15.017], [7.588, 1.678, 24.533], [1.194, 3.427, 24.96], [3.634, 3.429, 24.9], [8.271, 7.159, 18.936], [4.838, 7.062, 21.322], [8.836, 1.68, 22.948], [3.012, 7.761, 11.594], [4.225, 4.614, 16.178], [3.636, 6.929, 24.903], [10.251, 6.927, 23.432], [5.003, 3.43, 23.428], [4.57, 3.328, 21.363], [10.049, 3.39, 21.314], [8.616, 0.087, 18.397], [3.616, 5.352, 20.911], [0.864, 5.177, 23.146], [6.94, 3.314, 17.93], [2.173, -0.277, 21.09], [9.99, 6.867, 21.396], [0.863, 1.677, 23.147], [5.765, -0.172, 19.081], [4.195, 2.294, 19.081], [4.701, 0.023, 21.026], [1.195, 6.927, 24.957], [2.34, 8.676, 24.531], [10.252, 3.426, 23.433], [7.416, 6.618, 21.076], [8.885, 6.929, 24.907], [8.885, -0.072, 24.905], [4.666, 8.421, 19.132], [6.198, 7.055, 19.434], [5.003, -0.07, 23.429], [8.687, 8.34, 20.918], [6.114, 8.68, 23.142], [9.731, 0.048, 21.18], [8.836, 5.181, 22.947], [9.322, 0.68, 15.951], [6.767, 8.851, 17.64], [5.394, 5.879, 15.984], [9.975, 8.748, 19.397], [8.566, 8.803, 17.974], [1.434, 3.419, 17.754], [1.509, 1.739, 19.874], [0.922, 0.388, 17.705], [3.299, 8.758, 17.374], [6.258, 6.238, 17.517], [6.384, 0.812, 17.232], [10.098, 4.968, 19.232], [0.681, 3.526, 19.35], [9.6, 8.609, 16.566], [7.225, 9.728, 10.538], [3.783, 7.095, 16.997], [7.981, 3.547, 14.358], [3.773, 0.055, 18.304], [0.414, -0.122, 15.844], [1.878, 9.007, 16.281], [6.827, 1.382, 19.982], [4.167, 1.61, 15.628], [2.14, 8.759, 18.961], [10.515, 5.482, 11.783], [4.676, 8.968, 10.366], [5.634, 0.628, 15.545], [2.75, 1.729, 17.306], [0.442, 2.442, 12.031], [5.258, 7.294, 14.712], [1.512, 1.17, 15.376]]}, "run_times": ["melt and quench of 2 cells with the learned potential PET-MAD, 64 runs (173 atoms): 2,274 to 6,916 s each on 4 vCPUs (AMD EPYC, Intel Xeon).", "r²SCAN relaxation in VASP, 128 runs (173 atoms): 1,358 to 14,206 s each on 16 vCPUs (AMD EPYC, Intel Xeon).", "HSE06 single point in VASP, 4 runs (173 atoms): 2,264 to 3,886 s each on 16 vCPUs (AMD EPYC, Intel Xeon)."]}